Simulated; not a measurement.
{"formula": "Au2InTe3", "space_group": "Cc", "property": "Bader charges", "method": {"name": "r²SCAN+rVV10, with Bader's analysis of the density", "program": "our DFT code", "known_error": "In our tests on over 100 crystals, our DFT code's and VASP's mean charges of an element differed by 0.01 e in the median, and by about 0.3 e at most, in perchlorates, where our DFT code's match a calculation with all the electrons."}, "notes": ["Sites are numbered by element in the order of the structure's list, and are given only where an element's atoms differ by 0.05 e or more.", "A Bader charge is not an oxidation state: in a salt it's usually smaller, and in an alloy it also counts how the atoms share the space.", "Our own script averages the atoms' charges, and gives any maximum of the density on a bond between two like atoms of a non-metal or metalloid to those atoms.", "Electrons between the atoms, as in an electride, count as an atom's unless the density has a maximum there.", "The values leave out spin–orbit coupling."], "structure": {"cell": {"a": 7.762, "b": 13.403, "c": 7.712, "beta": 109.47}, "sites": [["Au", "4a", 0, 0.0811, 0], ["Au", "4a", 0.0179, 0.2536, 0.5054], ["In", "4a", 0.0226, 0.4125, 0.0177], ["Te", "4a", 0.3776, 0.0865, 0.1275], ["Te", "4a", 0.3848, 0.2586, 0.6372], ["Te", "4a", 0.4053, 0.4134, 0.1338]], "relaxed_in": "r²SCAN+rVV10", "starting_structure": "a calculated one from the Alexandria database"}, "values": {"mean_charges_e": {"Au": -0.27, "In": 0.76, "Te": -0.08}, "charges_of_unlike_sites_e": {"Te1": -0.25, "Te2": 0.01, "Te3": 0.01}, "mean_basin_volumes_Å3": {"Au": 28.8, "In": 25.1, "Te": 35.4}}, "ground_state": {"method": "r²SCAN+rVV10", "program": "our DFT code", "energy_above_hull_meV_per_atom": 71, "magnetic_order": "none"}, "run_times": {"this_property": ["Our DFT code, r²SCAN+rVV10 single point with Bader charges (12 atoms, 294 k-points): 40 s on 16 vCPUs (AMD EPYC)."]}}